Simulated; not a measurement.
{"film": "WSi2", "face": "tetragonal WSi₂(112)", "precursor": "WF6", "co_reactants": ["SiH4"], "about": "A calculated cycle of thermal atomic layer deposition (ALD), in growth on one face of the film itself, so it says nothing of nucleation on another material. Its values are calculated, and use a measurement only where they say so. The precursor and the process may never have been tried, and volatility wasn't calculated. * marks an adsorbed species, (g) a gas and (s) a solid. Formulas show which atoms are joined, and no multiple bonds.", "caveat": "In rev-vdW-DF2's tests of this slab with Cl, CO and an adatom, a finer k-mesh than the energies' moved an energy of adsorption by up to 0.005 eV (0.3%), a wider cell (where the site was the same) by 0.04 eV (2.4%), and more held layers by 0.09 eV (5.5%), where the percentages are of those energies' mean size. Its outer atoms shift off their symmetric places, in patterns that lie within 0.02 eV a cell of one another. The film is taken to be this form of the crystal, though it may grow in another, or be amorphous.", "series": ["Thermal ALD on tetragonal WSi₂(112) with SiH4, in which the metal's precursor changes", "Thermal ALD on tetragonal WSi₂(112) from WF6, in which the co-reactant changes", "Thermal ALD from WF6 and SiH4, in which the film or its face changes"], "conditions": "WF6 at 10 Pa for 2 s, then SiH4 at 100 Pa for 10 s, each followed by 5 s in vacuum.", "method": {"slab": "The slab was cut from the crystal at rev-vdW-DF2's lattice (a = 3.226, c = 7.858 Å), and is 8.4 Å thick, with its lowest 57% of atoms held and Si outermost. In rev-vdW-DF2 it had the lowest surface energy of 19 endings of 9 low-index faces that aren't polar, each in its smallest cell, at chemical potentials midway between those of the film's equilibria with its two neighbouring solids.", "dft": "Plane-wave PAW DFT in our DFT code. Each adsorbed fragment and each step was calculated alone on a slab about 11 to 14 Å wide. Learned potentials proposed poses and paths, and rev-vdW-DF2 gave the structures and the adsorbates' harmonic vibrations. r²SCAN+rVV10, optB88-vdW and RPBE are single points on those. optB88-vdW is close kin to rev-vdW-DF2, so their agreement shows little. RPBE has no dispersion, and can leave a molecule unbound on those structures, which acts as a false barrier to its landing, so its kinetics means little for bulky precursors.", "network": "The steps were listed by rule: the loss of each ligand, the scissions of small fragments, chosen transfers of H and of ligands, and the ways to volatile products. A step outside that list may be faster. A metal complex or silane that any of our cycles doses is taken only in the pose in which it lands, even where a step makes it on the face. Some have a form that is lower by 0.2 to about 2 eV, so such a step can be far too slow.", "rates": "Harmonic transition-state theory, on the adsorbates' own modes less a saddle's lowest, with those under 50 cm⁻¹ raised to that, and ideal gases with their full entropy. There's no tunnelling, and equivalent paths count once. Diffusion and a molecule's landing in its adsorbed state are assumed to have no barrier. An atom joins or leaves a solid, with no barrier, as a bare adatom. On a flat face a lone one usually lies well above the solid, so the last ligand may leave more easily at a real step or island. A metal atom can also do so with one of the face's O, as at a kink, and in a further run with one halogen. Either can give etching, which may or may not be real. Where DFT's layers of a compound film's own elements, or of Al or Zn, gather into islands, atoms also pass straight between those and the solids, which can speed etching as well as growth, though a step's values are a lone adatom's. Other atoms first have to leave theirs.", "simulation": "Our own mean-field rate equations, with 15 sites a nm² and nothing fitted to measurements, ran from the clean face for up to 100 cycles. Residues can go on building up for thousands, so even a growth that isn't marked as still changing may later fall, or stop. By-products never return, one with a metal, Si or B but no C or H leaves no faster than its vapour pressure in that functional allows (where it isn't also a reactant, and the calculated solids and 100 Pa of O2 can make it up; RPBE's is often many powers of ten above the others', and can give false etching), and the face keeps its structure. In a cycle, residues stay on top and block the face, and a solid that their chemical potentials favour is only noted. The precursor was also run by itself, on the steps that all its cycles on this face share, and once more with its metal's carbides, nitrides, oxides and phosphides free to grow and one atomic layer of the film within reach. Any carbon of its own can also become graphite, with no barrier, in a third such run, and in no other. In those three its own O, and its N except on a nitride, are crowded as its other fragments are. No other solid has a surface of its own, so the model can miss the growth of an oxide that ends a real window. The cycles ended sooner only where they repeated exactly, or were very slow to integrate. Any others are marked as still changing if their deposit varied by over 5% plus 0.005 atoms a nm² in the last 30, unless they swing. A swing's mean can depend on the time steps. The metal and each calculated compound of the film's two elements can grow, with no barrier to nucleation or to mixing, though a bare metal atom reaches a compound only through its pure solid, and one atomic layer of the earlier film can react in each cycle, or in the whole of a reactant's run by itself. Many windows rest on that depth. Si or B that nothing takes up stays adsorbed, so its dose limits itself by assumption. Bare foreign adatoms that are under 1e-20 a site name no solid, unless the face also holds islands of them, or bare carbon chains.", "crowding": "A fragment's binding weakens as in DFT's layers of it, or of one with the same two or more atoms other than H, and steeply beyond the densest, which a small cell can make too sharp for a large ligand. Any other, and NH3, is raised by the layer's spreading pressure times its van der Waals footprint, and if it's volatile by at most its binding. Any attraction in DFT's layers is left out, unless single atoms gather into islands. A gas with a calculated vapour pressure counts as volatile above 1e-4 Pa, a sharp switch that can itself start or stop the growth. Only this cycle's own layers lend their curves, so another cycle on this face may crowd the same fragment differently. A molecule that may lie on top of the layer takes almost no room, so one that evaporates slowly can pile up past a layer. A metal complex's saddle is raised as its reactants are, and any other by the mean of its two sides. There are no hydrogen bonds between unlike species, so NH3 and H2O are hindered too much. In 5678 of our rev-vdW-DF2 calculations of a fragment or a saddle in a layer of another, made after this rule was chosen, the mean rise was 0.52 eV, and 0.80 eV by this rule, whose mean error was 0.50 eV (77% of the rises' mean size). 40% of those layers were of O, CO, Cl or F, and 75% on pure metals. A full layer can jam, since a step's products need their whole size in it, which can give a false lack of growth. Growth can be very sensitive to those sizes: making one residue 7% smaller cut one cycle's a hundredfold, and giving fragments that differ only in H their own sizes, in place of one, moved some onsets by over 200 K, in several functionals alike. The model also assumes that H crowds only H, that bare metal atoms crowd only each other, that a co-reactant's own O, N, halogen, Si, B, Al or Zn species crowd only each other (but for O beside a halide or oxide precursor), and that all the rest crowd each other. In DFT's layers those groups do crowd each other. The assumption stands in for a real layer's defects and for reactions on top of it, so the groups' amounts can add up to more than a real face holds. One further run has a single group."}, "checks_against_measurements": ["This model missed our pass mark against published processes (70% of each outcome right, and temperatures within 50 K, better than guessing their median and 75% in order). So did an earlier version, whose cases guided its changes. It ran at its own doses, on flat faces, and is fitted to no case, but wasn't built blind to any. Growth counted, self-limited or not, at any temperature that the paper tried, unless one foreign solid stayed favoured. The figures are rev-vdW-DF2's. Its new cases are too few for a pass. Of 6 processes that grew the metal, it grew it in 3, but all of those are just old cases with one more dose. In 6 that grew an oxide or a nitride, it grew no metal, but nothing else either. For 7 precursors, its temperatures of decomposition were a mean 219 K from the published ones (42% of the absolute temperature; +162 K with its sign), or 120 K (23%; +40 K) if their carbon can become graphite, against 85 K for guessing their median. Many of the published ones are only upper bounds, and one is disputed. On the old cases, which are no test of the changes, it grew the metal in 19 of the 24 that did (RPBE in 4, and rev-vdW-DF2 in 2 if every adsorbate crowds every other), and wrongly in 3 of the 11 that didn't. It was off by 78 K (16%; +58 K) in 18 lowest reported temperatures of growth, against 47 K for guessing, and by 267 K (50%; +255 K) in 8 of decomposition, or 126 K (24%; +37 K) with graphite, against 86 K. Temperatures outside 50 to 650 °C count as those ends, and without graphite 9 of the 15 precursors didn't decompose below 650 °C. Most of the processes that grew the metal burn the ligands of Ru, Rh or Ir, and none confirms the model's growth from a chloride, or of a silicide or an aluminide.", "Every one was too far uphill in every method, so the methods' spread doesn't show this error. VASP repeated three of them in all but RPBE, and was a further 0.05 to 0.36 eV uphill (2% to 13% of the error). In rev-vdW-DF2, 93 differences between them of over 0.3 eV (5.1 on average) were 15% off, and 95% had the right sign. So rev-vdW-DF2 missed our pass mark (0.5 eV and 15%). For 3 that burn two precursors' ligands, the mean absolute error was 5.53 eV (8.9% of the mean size) in rev-vdW-DF2, 4.46 (7.1%) in r²SCAN+rVV10, 5.67 (9.1%) in optB88-vdW and 4.88 (7.8%) in RPBE. So rev-vdW-DF2 missed our pass mark (the same).", "Against 15 barriers of small molecules on Ru, Rh, Ir and NiAl, derived from measurements (three are those of functionals that match molecular beams, one of them RPBE), the mean absolute error was 0.41 eV (46% of the mean size) in rev-vdW-DF2, 0.50 (55%) in r²SCAN+rVV10, 0.35 (39%) in optB88-vdW and 0.16 (18%) in RPBE. On average rev-vdW-DF2 put the 7 from the gas 0.56 eV (77%) too low, the 5 splittings on the surface 0.29 eV (31%) too low and the 3 recombinations 0.28 eV (22%) too high. In rev-vdW-DF2, 29 differences between them of over 0.2 eV (0.87 on average) were 58% off, and 86% had the right sign. So rev-vdW-DF2 missed our pass mark (0.2 eV and 25%, with differences under 50% off and 85% right in sign). RPBE met it. Trends between faces are barely tested. No measured case had a halogen, a precursor or a large ligand, or was on Mo or a silicide.", "Against 9 binding energies of H, O and small molecules on Ru, Rh and Ir, derived from measurements, the mean absolute error was 0.33 eV (29% of the mean size) in rev-vdW-DF2, 0.49 (43%) in r²SCAN+rVV10, 0.33 (29%) in optB88-vdW and 0.29 (25%) in RPBE. In rev-vdW-DF2, all of them were too strong. RPBE's error is mostly that of NH₃ and two alkanes, which it binds too weakly or not at all. In rev-vdW-DF2, 7 differences between them of over 0.2 eV (0.61 on average) were 25% off, and 100% had the right sign. So rev-vdW-DF2 missed our pass mark (0.2 eV and 25%, with differences under 50% off and 85% right in sign). Trends between faces are barely tested. No measured case had a halogen, a precursor or a large ligand, or was on Mo or a compound."], "this_network": {"fragments": 27, "steps": {"with a saddle": 30, "with no saddle on their lowest proposed path": 3, "with an estimated top": 2, "dropped, since a fragment of theirs falls apart by itself": 1}, "layers": 7}, "how_steps_are_given": "Each functional's list is the reaction energy and the barrier (electronic, in eV), and log10 of the rate constant per second at 200, 300 and 400 °C. All are for the bare face, and count from reactants that lie apart, so crowding changes them. A rate is the constant times each reactant's coverage, and a landing's is for one site at its dose's pressure. The bonds and the prefactor are rev-vdW-DF2's, and the prefactor goes with the electronic barrier at 300 °C. The lists of fastest steps rank only scissions, chosen transfers and desorption, and not additions or most other reverse steps, which may be faster.", "cycle": {"simulation": "rev-vdW-DF2's at 375 °C", "outcome": "self-limited growth; a dose converts or removes nearly all of the main solid within reach, so the amounts may depend on that assumed depth", "its last cycle's balance for each W atom, to two figures, without traces but with side reactions, which an endless supply of gas can make huge": "WF6(g) + 4.1 SiH4(g) → WSi2(s) + 0.83 SiF4(g) + 0.089 SiHF3(g) + 1.2 SiF2(g) + 8.2 H2(g)", "route": "One closed route along that cycle's net flows, for one unit of WSi2. Others run beside it, so its net reaction needn't be the balance.", "net": {"reaction": "WF6(g) + 7/2 SiH4(g) → WSi2(s) + 3/2 SiF4(g) + 7 H2(g)", "electronic energy, and free energy at 200, 300 and 400 °C with each gas at 1 bar, in eV": {"rev-vdW-DF2": [-6.32, -8.39, -8.78, -9.19], "r²SCAN+rVV10": [-6.73, -8.79, -9.18, -9.59], "optB88-vdW": [-5.73, -7.8, -8.19, -8.59], "RPBE": [-5.39, -7.46, -7.85, -8.25]}, "agreement": "The functionals agree on the sign at 300 °C, where they differ by up to 1.33 eV, or 16% of its mean size.", "by_other_methods": {"about": "Enthalpy at 298 K, partly from measurement. The gases and the solid's free atoms are in each method, in Gaussians, with rev-vdW-DF2's vibrations. The atoms condense by their elements' measured enthalpies of sublimation (CRC Handbook, 2000), and a compound forms from its elements in rev-vdW-DF2. It has no spin–orbit coupling, whose lowering of a heavy atom would put deposition further downhill. No rate or simulation uses it. Against the tabulated enthalpies of 12 reductions of gaseous halides and oxides by H₂, the mean absolute error was 0.46 eV (20% of the mean size) in ωB97M-V, 0.55 (23%) in ωB97M(2) and 0.35 (15%) in CCSD(T). So ωB97M-V missed our pass mark (0.5 eV and 15%). On the 26 reactions by which the slabs' methods were checked, the mean absolute error was 0.72 eV (21% of the mean size) in ωB97M-V, 0.85 (25%) in ωB97M(2) and 0.32 (9.4%) in CCSD(T). On the 3 that burn ligands, the mean absolute error was 1.68 eV (2.7% of the mean size) in ωB97M-V, 1.68 (2.7%) in ωB97M(2) and 0.32 (2.1%) in CCSD(T) (on the 1 that gave a value). No scored case had Rh or Ir.", "enthalpy_at_25_°C_eV": {"CCSD(T)": -8.02, "ωB97M-V": -7.54, "ωB97M(2)": -7.12}}}, "doses": [{"dose": "WF6", "sum": "WF6(g) + 3/2 Si* → W(s) + 3/2 SiF4(g)", "steps": [{"step": "WF6(g) → WF6*", "rev-vdW-DF2": [-0.97, 0.0, 3.7, 3.6, 3.6], "r²SCAN+rVV10": [-1.44, 0.0, 3.7, 3.6, 3.6], "optB88-vdW": [-1.13, 0.0, 3.7, 3.6, 3.6], "RPBE": [0.0, 3.7, 3.4, 3.3]}, {"step": "WF6* → WF5* + F*", "rev-vdW-DF2": [-1.27, 0.08, 10.7, 10.9, 11.0], "r²SCAN+rVV10": [-1.25, 0.08, 10.7, 10.9, 11.0], "optB88-vdW": [-1.22, 0.11, 10.4, 10.6, 10.8], "RPBE": [-1.07, 0.29, 8.6, 9.1, 9.5], "bonds_at_the_saddle": "W–F 2.27 Å", "log10_prefactor": 11.6}, {"step": "WF5* → WF4* + F*", "note": "In DFT further bonds parted beyond its top.", "rev-vdW-DF2": [-0.78, 0.06, 12.2, 12.3, 12.4], "r²SCAN+rVV10": [-0.75, 0.11, 11.7, 11.9, 12.0], "optB88-vdW": [-0.77, 0.06, 12.2, 12.3, 12.4], "RPBE": [-0.89, 0.11, 11.7, 11.9, 12.0], "bonds_at_the_saddle": "W–F 2.63 Å", "log10_prefactor": 12.8}, {"step": "WF4* → WF3* + F*", "note": "Its lowest proposed path had no saddle. Any further barrier is the height of a pose on that path over the lowest one.", "rev-vdW-DF2": [-1.21, 0.0, 13.0, 13.1, 13.1], "r²SCAN+rVV10": [-1.41, 0.0, 13.0, 13.1, 13.1], "optB88-vdW": [-1.09, 0.0, 13.0, 13.1, 13.1], "RPBE": [-1.09, 0.0, 13.0, 13.1, 13.1], "log10_prefactor": 13.1}, {"step": "WF3* → WF2* + F*", "note": "In DFT further bonds parted beyond its top.", "rev-vdW-DF2": [-1.34, 0.03, 12.5, 12.5, 12.6], "r²SCAN+rVV10": [-1.37, 0.07, 12.1, 12.2, 12.3], "optB88-vdW": [-1.34, 0.02, 12.6, 12.6, 12.7], "RPBE": [-1.55, 0.0, 12.8, 12.8, 12.8], "bonds_at_the_saddle": "W–F 2.59 Å", "log10_prefactor": 12.8}, {"step": "WF2* → WF* + F*", "rev-vdW-DF2": [-1.3, 0.04, 11.9, 12.0, 12.0], "r²SCAN+rVV10": [-1.45, 0.03, 11.9, 12.0, 12.0], "optB88-vdW": [-1.3, 0.04, 11.8, 11.9, 12.0], "RPBE": [-1.38, 0.05, 11.8, 11.9, 11.9], "bonds_at_the_saddle": "W–F 2.00 Å", "log10_prefactor": 12.3}, {"step": "WF* → W* + F*", "rev-vdW-DF2": [0.49, 1.04, 1.4, 3.3, 4.7], "r²SCAN+rVV10": [0.5, 1.09, 0.9, 2.9, 4.3], "optB88-vdW": [0.48, 1.05, 1.3, 3.3, 4.6], "RPBE": [0.56, 1.16, 0.1, 2.3, 3.8], "bonds_at_the_saddle": "W–F 2.10 Å", "log10_prefactor": 12.5}, {"step": "Si* + F* → SiF*", "times": "3/2", "rev-vdW-DF2": [0.64, 1.33, -1.2, 1.3, 3.0], "r²SCAN+rVV10": [0.6, 1.56, -3.6, -0.7, 1.3], "optB88-vdW": [0.65, 1.32, -1.2, 1.3, 3.0], "RPBE": [0.67, 1.4, -2.0, 0.6, 2.4], "bonds_at_the_saddle": "F–Si 1.79 Å", "log10_prefactor": 12.9}, {"step": "SiF* + F* → SiF2*", "times": "3/2", "rev-vdW-DF2": [0.1, 0.81, 3.7, 5.2, 6.3], "r²SCAN+rVV10": [0.14, 0.86, 3.1, 4.7, 5.8], "optB88-vdW": [0.0, 0.8, 3.8, 5.3, 6.3], "RPBE": [0.16, 0.96, 2.0, 3.8, 5.1], "bonds_at_the_saddle": "Si–F 1.72 Å", "log10_prefactor": 12.3}, {"step": "SiF2* + F* → SiF3*", "times": "3/2", "rev-vdW-DF2": [0.06, 0.45, 7.5, 8.4, 9.0], "r²SCAN+rVV10": [0.14, 0.52, 6.7, 7.7, 8.4], "optB88-vdW": [0.01, 0.47, 7.3, 8.2, 8.8], "RPBE": [-0.12, 0.56, 6.4, 7.4, 8.1], "bonds_at_the_saddle": "Si–F 1.70 Å", "log10_prefactor": 12.3}, {"step": "SiF3* + F* → SiF4*", "times": "3/2", "note": "Its top is the highest of several saddles.", "rev-vdW-DF2": [1.05, -8.7, -5.1, -2.6], "r²SCAN+rVV10": [1.12, -10.2, -6.3, -3.6], "optB88-vdW": [1.05, -8.7, -5.1, -2.6], "RPBE": [1.0, 2.32, -12.6, -8.4, -5.4], "bonds_at_the_saddle": "Si–F 1.84 Å", "log10_prefactor": 12.0}, {"step": "SiF4* → SiF4(g)", "times": "3/2", "rev-vdW-DF2": [0.21, 0.21, 13.0, 13.1, 13.1], "r²SCAN+rVV10": [12.5, 12.8, 13.0], "optB88-vdW": [0.29, 0.29, 12.3, 12.6, 12.8], "RPBE": [-0.08, 0.0, 13.0, 13.1, 13.1], "log10_prefactor": 15.0}, {"step": "W* → W(s)", "reaction_energy_eV": {"rev-vdW-DF2": -1.45, "r²SCAN+rVV10": -1.53, "optB88-vdW": -1.44, "RPBE": -1.31}}]}, {"dose": "SiH4", "sum": "W(s) + 7/2 SiH4(g) → WSi2(s) + 7 H2(g) + 3/2 Si*", "steps": [{"step": "SiH4(g) → SiH4*", "times": "7/2", "rev-vdW-DF2": [-0.23, 0.0, 5.2, 5.1, 5.1], "r²SCAN+rVV10": [-0.23, 0.0, 5.2, 5.1, 5.1], "optB88-vdW": [-0.28, 0.0, 5.2, 5.1, 5.1], "RPBE": [0.1, 0.1, 3.1, 3.6, 3.9]}, {"step": "SiH4* → SiH3* + H*", "times": "7/2", "rev-vdW-DF2": [-1.17, 0.45, 6.5, 7.3, 7.8], "r²SCAN+rVV10": [-1.36, 0.38, 7.4, 8.0, 8.4], "optB88-vdW": [-1.15, 0.55, 5.5, 6.4, 7.1], "RPBE": [-1.18, 0.59, 5.0, 6.1, 6.8], "bonds_at_the_saddle": "Si–H 1.80 Å", "log10_prefactor": 11.3}, {"step": "SiH3* → SiH2* + H*", "times": "7/2", "note": "Its lowest proposed path had no saddle. Any further barrier is the height of a pose on that path over the lowest one.", "rev-vdW-DF2": [-0.42, 9.0, 9.4, 9.7], "r²SCAN+rVV10": [-0.56, 0.19, 9.8, 10.0, 10.2], "optB88-vdW": [-0.34, 0.38, 7.6, 8.3, 8.7], "RPBE": [0.48, 6.6, 7.5, 8.0], "log10_prefactor": 11.7}, {"step": "SiH2* → SiH* + H*", "times": "7/2", "rev-vdW-DF2": [-0.21, 0.56, 7.1, 8.1, 8.8], "r²SCAN+rVV10": [-0.27, 0.63, 6.3, 7.4, 8.2], "optB88-vdW": [-0.2, 0.6, 6.6, 7.7, 8.4], "RPBE": [-0.22, 0.63, 6.4, 7.5, 8.2], "bonds_at_the_saddle": "Si–H 2.01 Å", "log10_prefactor": 13.0}, {"step": "SiH* → Si* + H*", "times": "7/2", "rev-vdW-DF2": [-0.42, 0.31, 10.1, 10.7, 11.0], "r²SCAN+rVV10": [-0.38, 0.47, 8.4, 9.3, 9.8], "optB88-vdW": [-0.35, 0.35, 9.7, 10.3, 10.7], "RPBE": [-0.48, 0.28, 10.4, 10.9, 11.2], "bonds_at_the_saddle": "Si–H 2.09 Å", "log10_prefactor": 13.4}, {"step": "1/2 W(s) + Si* → 1/2 WSi2(s)", "times": "2", "reaction_energy_eV": {"rev-vdW-DF2": -0.52, "r²SCAN+rVV10": -0.62, "optB88-vdW": -0.48}}, {"step": "2 H* → H2*", "times": "7", "rev-vdW-DF2": [1.08, 1.73, -4.5, -1.4, 0.8], "r²SCAN+rVV10": [1.31, 1.92, -6.5, -3.0, -0.6], "optB88-vdW": [1.08, 1.8, -5.2, -2.0, 0.3], "RPBE": [1.06, 1.8, -5.1, -1.9, 0.3], "bonds_at_the_saddle": "H–H 0.95 Å", "log10_prefactor": 13.8}, {"step": "H2* → H2(g)", "times": "7", "rev-vdW-DF2": [0.06, 0.06, 11.3, 11.2, 11.2], "r²SCAN+rVV10": [0.06, 0.06, 11.4, 11.3, 11.2], "optB88-vdW": [0.08, 0.08, 11.1, 11.1, 11.1], "RPBE": [-0.02, 0.0, 12.2, 12.0, 11.8], "log10_prefactor": 11.8}]}]}, "competing_reactions": {"fastest_steps_of_each_reactant_and_ligand": {"WF6*": [{"step": "WF6* → WF5* + F*", "values": "as above"}, {"step": "WF6* → WF6(g)", "rev-vdW-DF2": [0.97, 0.97, 5.4, 7.1, 8.2], "r²SCAN+rVV10": [1.44, 1.44, 0.4, 3.0, 4.7], "optB88-vdW": [1.13, 1.13, 3.7, 5.7, 7.0], "RPBE": [13.0, 13.1, 13.1], "log10_prefactor": 15.6}, {"step": "WF6* + SiH3* → WF5* + SiH3F*", "note": "Its top isn't a converged saddle, but is held where a learned potential's was.", "rev-vdW-DF2": [-0.06, 5.8, 6.7, 7.4], "r²SCAN+rVV10": [0.14, 0.62, 4.7, 5.8, 6.6], "optB88-vdW": [-0.02, 0.63, 4.6, 5.8, 6.6], "RPBE": [0.17, 0.69, 4.0, 5.2, 6.1], "log10_prefactor": 11.3}], "SiH4*": [{"step": "SiH4* → SiH4(g)", "rev-vdW-DF2": [0.23, 0.23, 11.5, 11.7, 11.8], "r²SCAN+rVV10": [0.23, 0.23, 11.5, 11.7, 11.8], "optB88-vdW": [0.28, 0.28, 11.0, 11.3, 11.5], "RPBE": [-0.1, 0.0, 13.0, 13.1, 13.1], "log10_prefactor": 13.7}, {"step": "SiH4* → SiH3* + H*", "values": "as above"}, {"step": "SiH4* + F* → SiH3* + HF*", "rev-vdW-DF2": [0.91, 1.96, -8.6, -5.1, -2.6], "r²SCAN+rVV10": [0.95, 2.05, -9.5, -5.9, -3.3], "optB88-vdW": [1.0, -9.9, -6.2, -3.6], "RPBE": [0.84, -9.9, -6.2, -3.6], "bonds_at_the_saddle": "Si–H 1.87 Å, H–F 1.26 Å", "log10_prefactor": 12.1}]}, "the_precursor_alone": {"about": "One dose and purge of the precursor on the clean face at 400 °C, in rev-vdW-DF2's simulation.", "gases_given_off_less_taken_up_per_nm2": {"WF6(g)": -7.7, "SiF4(g)": 5.5, "SiF2(g)": 4.5, "WF5(g)": 0.24}, "left_on_each_nm2": {"F*": 14}, "one_of_its_routes": "WF6(g) → W(s) + 6 F*", "steps": [{"step": "WF6(g) → WF6*", "values": "as above"}, {"step": "WF6* → WF5* + F*", "values": "as above"}, {"step": "WF5* → WF4* + F*", "values": "as above"}, {"step": "WF4* → WF3* + F*", "values": "as above"}, {"step": "WF3* → WF2* + F*", "values": "as above"}, {"step": "WF2* → WF* + F*", "values": "as above"}, {"step": "WF* → W* + F*", "values": "as above"}, {"step": "W* → W(s)", "values": "as above"}]}, "by_thermodynamics": {"about": "Each reactant's most favourable overall reaction by itself or with the film, whatever its rate, among the calculated solids and this network's gases, by rev-vdW-DF2's free energy at 300 °C.", "WF6": {"reaction": "3/4 WSi2(s) + WF6(g) → 7/4 W(s) + 3/2 SiF4(g)", "electronic energy, and free energy at 200, 300 and 400 °C with each gas at 1 bar, in eV": {"rev-vdW-DF2": [-3.95, -4.28, -4.35, -4.42], "r²SCAN+rVV10": [-4.36, -4.69, -4.76, -4.83], "optB88-vdW": [-4.1, -4.43, -4.5, -4.57], "RPBE": [-3.77, -4.1, -4.17, -4.24]}, "agreement": "The functionals agree on the sign at 300 °C, where they differ by up to 0.59 eV, or 13% of its mean size."}, "SiH4": {"reaction": "SiH4(g) → Si(s) + 2 H2(g)", "electronic energy, and free energy at 200, 300 and 400 °C with each gas at 1 bar, in eV": {"rev-vdW-DF2": [-0.24, -0.74, -0.84, -0.94], "r²SCAN+rVV10": [-0.18, -0.69, -0.78, -0.88], "optB88-vdW": [-0.2, -0.7, -0.8, -0.9], "RPBE": [0.0, -0.6, -0.7]}}}, "decomposition_in_the_gas": {"method": "Single points in Gaussian bases in our DFT code, on PBE0-D3(BJ) structures, for the single steps that a search with the learned potential OrbMol-v2 found likeliest. Saddles have transition-state theory's rates, and bonds that break without one a ceiling, from rejoining at every collision. The rates are for 10 Pa of the vapour in 100 Pa of N2, and are forward ones alone, so less is lost where the products rejoin. Surfaces, chains and routes of several steps aren't counted, and can be far faster. Against 5 measured rates of silanes' and aluminium alkyls' eliminations at high pressure, the rates were off by a mean factor of 18.1 in ωB97M-V, 19.8 in PBE0-D3(BJ) and 86.0 in r²SCAN-D4. As free-energy barriers, in ωB97M-V, 8 differences between them of over 0.2 eV (0.68 on average) were 29% off, and 100% had the right sign. So ωB97M-V missed our pass mark (tenfold, with differences under 50% off and 85% right in sign). No transition metal's rate was checked, nor the slowing at low pressure. These rates aren't in the simulation.", "WF6": {"fastest_at_400_°C": "WF6 → WF5 + F", "log10 of a ceiling on the calculated channels' forward rate per second at 200, 300 and 400 °C": {"ωB97M-V": [-33.5, -24.4, -18.0], "PBE0-D3(BJ)": [-33.9, -24.7, -18.2], "r²SCAN-D4": [-38.8, -28.7, -21.6], "ωB97M(2)": [-34.9, -25.5, -18.9], "CCSD(T)": [-35.2, -25.7, -19.1]}}, "SiH4": {"fastest_at_400_°C": "SiH4 → SiH2 + H2", "doubts": ["This molecule is one of the check's. At 837 °C and high pressure, ωB97M-V's rate for single molecules is 7.4 times too slow."], "log10 of the calculated channels' forward rate per second at 200, 300 and 400 °C": {"ωB97M-V": [-13.9, -9.4, -6.3], "PBE0-D3(BJ)": [-14.8, -10.2, -6.9], "r²SCAN-D4": [-15.2, -10.5, -7.2], "ωB97M(2)": [-14.9, -10.2, -7.0], "CCSD(T)": [-14.4, -9.8, -6.7]}}}}, "simulated_growth": {"about": "Simulated every 25 °C. Growth is the metal's atoms a nm² in the last cycle, and counts from 0.15. It's unlimited, as in chemical vapour deposition, if it's over 30 or if a dose of the precursor by itself still deposits over a quarter as much after 200 to 1,900 s of it, on the shared steps, which lack any traps or routes that this cycle's add. That deposit may then still be changing, by tenfold or more. What one reactant deposits otherwise is named at about that share, and etching is a net loss of the metal. Such rates assume an endless supply of gas. Self-limited growth needn't be saturated, since the cycle may clear the residues that stop a reactant by itself. A window is where growth is self-limited, the metal's share of the deposit is within 9 at.% of the film's, the precursor doesn't go on depositing with its residues, and no foreign solid is named. One is named only if it's favoured at the end of every dose (in unlimited growth, of the precursor's), among the elements and the incomplete set of compounds, nearly all binary, that were calculated. The face also has to hold over one atom a nm² of each of its foreign elements, even if only in whole ligands, so a solid may be favoured within a window too. Of several, the one that gains most for each of its atoms is named, though another may be more stable. All four functionals put every checked deposition from a halide, a carbonyl or RuO4 too far uphill, by about half of its enthalpy's mean size, so a lack of growth, or etching, may be false even where they agree.", "doubt": "In rev-vdW-DF2 at 300 to 400 °C a dose converts or removes nearly all of the main solid in the one layer within reach, so with a deeper reach it might go on. Near or below the simulated amounts of F* and Si*, DFT's layers rebuild the face or react, so their saturation is unsure, and a real face may go on reacting. Whether rev-vdW-DF2 has a window rests on which adsorbates are assumed to crowd each other.", "rev-vdW-DF2": {"outcomes": {"50 to 200 °C": "no growth of WSi2", "225 to 275 °C": "self-limited growth, off the film's composition", "300 °C": "self-limited growth, off the film's composition; a dose converts or removes nearly all of the main solid within reach, so the amounts may depend on that assumed depth", "325 to 650 °C": "self-limited growth; a dose converts or removes nearly all of the main solid within reach, so the amounts may depend on that assumed depth"}, "°C": [100, 150, 200, 250, 300, 350, 400], "W in a cycle": [0, 0.019, 0.045, 0.53, 5.9, 12, 13], "Si in a cycle": [0, -0.03, 0, 0, 7.7, 25, 25], "W from the precursor alone": [0.0092, 0.019, 0.029, 0.0075, 0, 0, -0.0064], "still_changing_in_the_last_cycle": "75 and 175 °C", "earlier_cycles_that_did_grow_where_the_last_doesn't,_if_ten_or_more": {"200 °C": 18}, "at_200_°C_where_the_cycles_give_no_growth": {"left_on_each_nm2": {"F*": 15, "SiF3*": 4.9, "H*": 4.8}, "most_limiting_step": "SiF3* + F* → SiF4*, in the dose and purge of SiH4. Made ten times faster both ways, it raises the growth a few cycles later from 0.045 to 0.18, the most of 18 tried that pile up no residue. Over the last 20 of 200 more cycles the mean growth is 0.19 with that haste, and 0.045 without."}}, "r²SCAN+rVV10": {"outcomes": {"50 to 250 °C": "no growth of WSi2", "275 to 325 °C": "self-limited growth, off the film's composition", "375 to 650 °C": "self-limited growth; a dose converts or removes nearly all of the main solid within reach, so the amounts may depend on that assumed depth"}, "°C": [100, 150, 200, 250, 300, 350, 400], "W in a cycle": [0, 0, 0.023, 0.098, 0.92, 6.3, 16], "Si in a cycle": [0, 0, -0.032, 0, 0, 13, 32], "W from the precursor alone": [0.013, 0, 0.0054, 0.021, 0, 0, 0], "earlier_cycles_that_did_grow_where_the_last_doesn't,_if_ten_or_more": {"100 °C": 14, "250 °C": 16}, "at_250_°C_where_the_cycles_give_no_growth": {"left_on_each_nm2": {"F*": 16, "H*": 6.2, "SiF3*": 4.9}, "most_limiting_step": "SiF3* + F* → SiF4*, in the dose and purge of SiH4. Made ten times faster both ways, it raises the growth a few cycles later from 0.098 to 0.39, the most of 16 tried that pile up no residue. Over the last 20 of 200 more cycles the mean growth is 0.39 with that haste, and 0.098 without."}}, "optB88-vdW": {"outcomes": {"50 to 225 °C": "no growth of WSi2", "250 to 300 °C": "self-limited growth, off the film's composition", "325 °C": "self-limited growth, off the film's composition; a dose converts or removes nearly all of the main solid within reach, so the amounts may depend on that assumed depth", "350 to 650 °C": "self-limited growth; a dose converts or removes nearly all of the main solid within reach, so the amounts may depend on that assumed depth"}, "°C": [100, 150, 200, 250, 300, 350, 400], "W in a cycle": [0, 0.0084, 0.02, 0.43, 2.7, 11, 12], "Si in a cycle": [0, -0.013, 0, 0, 0.24, 22, 23], "W from the precursor alone": [0.013, 0, 0, 0.0078, 0, 0, 0], "still_changing_in_the_last_cycle": "75 °C", "earlier_cycles_that_did_grow_where_the_last_doesn't,_if_ten_or_more": {"100 °C": 14}, "at_225_°C_where_the_cycles_give_no_growth": {"left_on_each_nm2": {"F*": 16, "SiF3*": 4.9, "H*": 4.8}, "most_limiting_step": "SiF3* + F* → SiF4*, in the dose and purge of SiH4. Made ten times faster both ways, it raises the growth a few cycles later from 0.1 to 0.45, the most of 21 tried that pile up no residue. Over the last 20 of 200 more cycles the mean growth is 0.46 with that haste, and 0.1 without."}}, "RPBE": {"outcomes": {"50 to 375 °C": "no growth of WSi2", "400 to 575 °C": "self-limited growth, off the film's composition", "600 °C": "self-limited growth, off the film's composition; a dose converts or removes nearly all of the main solid within reach, so the amounts may depend on that assumed depth", "625 to 650 °C": "self-limited growth; a dose converts or removes nearly all of the main solid within reach, so the amounts may depend on that assumed depth"}, "°C": [100, 150, 200, 250, 300, 350, 400], "W in a cycle": [0, 0, 0, 0.015, 0.049, 0.04, 0.15], "Si in a cycle": [0, 0, -0.0085, -0.044, -0.12, 0, 0], "W from the precursor alone": [0, 0, 0, 0.011, 0, 0, 0], "earlier_cycles_that_did_grow_where_the_last_doesn't,_if_ten_or_more": {"375 °C": 39}, "at_375_°C_where_the_cycles_give_no_growth": {"left_on_each_nm2": {"F*": 4.5, "H*": 0.64}, "most_limiting_step": "SiH4* → SiH3* + H*, in the dose and purge of SiH4. Its barrier on the bare face is 0.59 eV. Made ten times faster both ways, it raises the growth a few cycles later from 0.082 to 0.22, the most of 17 tried that pile up no residue. Over the last 20 of 200 more cycles the mean growth is 0.36 with that haste, and 0.082 without."}}, "rev-vdW-DF2, if every adsorbate crowds every other": {"50 to 475 °C": "no growth of WSi2", "500 to 650 °C": "etching"}, "rev-vdW-DF2, if a metal atom can join or leave the film with one halogen, as at a kink": {"50 to 200 °C": "no growth of WSi2", "225 to 275 °C": "self-limited growth, off the film's composition", "300 °C": "self-limited growth, off the film's composition; a dose converts or removes nearly all of the main solid within reach, so the amounts may depend on that assumed depth", "325 to 650 °C": "self-limited growth; a dose converts or removes nearly all of the main solid within reach, so the amounts may depend on that assumed depth"}}, "one_simulated_cycle": {"about": "Cycle 11 of rev-vdW-DF2's simulation at 375 °C, on each nm². Only the largest amounts are given.", "doses": [{"dose": "WF6", "gases_given_off_less_taken_up": {"WF6(g)": -12, "SiF2(g)": 11, "SiF4(g)": 10, "SiHF3(g)": 0.31, "WF5(g)": 0.1, "H2(g)": 0.023}, "left_after_its_purge": {"F*": 12, "H*": 0.12}, "change_in_solids": {"W(s)": 17, "WSi2(s)": -5.0}}, {"dose": "SiH4", "gases_given_off_less_taken_up": {"H2(g)": 100, "SiH4(g)": -51, "SiF2(g)": 4.0, "SiHF3(g)": 0.8, "SiF4(g)": 0.16}, "left_after_its_purge": {"Si*": 12, "F*": 1.3, "H*": 0.48}, "change_in_solids": {"WSi2(s)": 17, "W(s)": -17}}]}, "simulated_window_up_to_400_°C": {"rev-vdW-DF2": "325 to 400 °C", "r²SCAN+rVV10": "350 to 400 °C", "optB88-vdW": "350 to 400 °C", "RPBE": "none", "agreement": "The functionals disagree on whether there is one.", "rev-vdW-DF2, if every adsorbate crowds every other": "none", "rev-vdW-DF2, if a metal atom can join or leave the film with one halogen, as at a kink": "325 to 400 °C", "self-limited growth, without the window's other conditions": {"rev-vdW-DF2": "225 to 400 °C", "r²SCAN+rVV10": "275 to 400 °C", "optB88-vdW": "250 to 400 °C", "RPBE": "400 °C"}}}